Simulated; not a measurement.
{"formula": "PbS", "space_group": "Cmcm", "property": "thermal expansion", "method": {"name": "harmonic phonons by finite displacements in r²SCAN+rVV10", "program": "Our DFT code for the forces and phonopy 4.13 for the interpolation, with our own scripts for the force constants and sums", "known_error": "In our tests of r²SCAN, 11 of 136 crystals with a measured structure had an imaginary mode, and in 7 crystals whose lowest mode was at 20i to 73i cm⁻¹, VASP's lay within 9 cm⁻¹ of it."}, "notes": ["Wavevectors q are in the reciprocal axes of the conventional cell. After ≡ comes the shortest equivalent one.", "The vibrations are calculated without spin–orbit coupling, which can shift them with such heavy atoms.", "The remaining notes are on the crystal's structure and ground state.", "Without spin–orbit coupling, the gap in r²SCAN+rVV10 of a compound of Pb, Bi or Po can be far wider than the real one, as it is in PbTe and Bi₂Te₃.", "With spin–orbit coupling a gap in r²SCAN+rVV10 is usually too narrow, so it needn't be nearer the real one than the gap without."], "structure": {"cell": {"a": 4.131, "b": 11.734, "c": 4.258}, "sites": [["Pb", "4c", 0, 0.1275, 0.25], ["S", "4c", 0, 0.3562, 0.25]], "relaxed_in": "r²SCAN+rVV10", "starting_structure": "a calculated one from the Materials Project"}, "values": {"mean_linear_expansion_at_300_K_1e-6_per_K": null}, "ground_state": {"method": "r²SCAN+rVV10", "program": "our DFT code", "energy_above_hull_meV_per_atom": 19, "magnetic_order": "none"}, "notes_on_the_results": {"notes": ["No expansion was calculated, since the quasi-harmonic approximation needs every phonon to be real.", "There are imaginary modes at 2 of the 12 wavevectors that were calculated. The lowest calculated mode is 14i cm⁻¹ at the zone-boundary point q = (1, 0, 0) ≡ (0, 1, 0). It has 98% of its kinetic energy on Pb, and moves the atoms mostly along a. Pb moves furthest. So the crystal would probably distort at 0 K, unless zero-point motion prevents it. Heat can make such a structure stable, which harmonic phonons can't show.", "The remaining notes are on the crystal's structure and ground state.", "The crystal lies 19 meV per atom above another structure of this formula, a measured one (COD 9013402) in space group Fm-3m."]}, "run_times": {"this_property": ["Our DFT code, r²SCAN+rVV10 single point, 7 runs (4 atoms, 288 k-points): 5 to 15 s each on 4 vCPUs (AMD EPYC), summing to 76 s.", "Our DFT code, r²SCAN+rVV10 single point, 36 runs: from 5 s (8 atoms, 144 k-points) to 17 s (16 atoms, 72 k-points) on 16 vCPUs (AMD EPYC), summing to 6.7 min.", "Our DFT code, r²SCAN DFPT permittivity and Born charges with their ground state (4 atoms, 216 k-points, 1,056-point k-mesh for the density and further k-points of its own for the field's response): 83 s on 4 vCPUs (AMD EPYC).", "phonopy, phonon spectrum and thermal properties from given force constants (4 atoms): 2 s on 4 vCPUs (AMD EPYC).", "phonopy, phonon density of states from given force constants (4 atoms): 1 s on 4 vCPUs (Intel Xeon).", "Together these used 2.0 vCPU-hours."]}}